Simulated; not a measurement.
{"formula": "EuTe", "space_group": "Pm-3m", "property": "band gap", "method": {"name": "HSE06, without phonons or spin–orbit coupling", "program": "dft", "known_error": "In our tests HSE06 and r²SCAN disagreed on which magnets are half-metals, as on Co₂MnSi and Co₂FeSi, and we have no test of one spin's gap against measurement."}, "notes": ["HSE06 exaggerates a metal's splitting of the spins, and can make a half-metal of one that really has no such gap, or no moments.", "The calculation keeps the crystal's symmetry, so it could miss a gap that needs orbitals or charges to order, or atoms to pair.", "The remaining notes are on the crystal's structure and ground state.", "A real form can lie above another if it is made at high pressure or temperature. DFT can also misrank two forms, as r²SCAN puts rutile above anatase, and hcp Co above bcc.", "r²SCAN can make the volume of a compound of divalent Eu 5% too small."], "caution": "The crystal's structure or ground state is in some doubt; see the notes after the results.", "values": {"band_gap_eV": 0.0, "gap_of_one_spin_eV": 1.18}, "measured": ["Measured on EuTe (NaCl type, Fm-3m): band gap 2.0 eV (4f to 5d(t2g) conduction band).", "Measured on EuTe (Fm-3m): band gap 2.0 eV (4f-5d, optical spectroscopy).", "Measured on EuTe (NaCl structure, Fm-3m): optical gap 2.0 eV (300 K, absorption edge, optical absorption)."], "structure": {"cell": {"a": 3.968}, "sites": [["Eu", "1a", 0, 0, 0], ["Te", "1b", 0.5, 0.5, 0.5]], "relaxed_in": "r²SCAN+rVV10", "starting_structure": "a calculated one from the Materials Project"}, "ground_state": {"method": "r²SCAN+rVV10", "program": "dft", "energy_above_hull_meV_per_atom": 254, "band_gap_eV": 0.0, "band_gap_with_spin_orbit_eV": 0.0, "magnetic_order": "ferromagnetic"}, "notes_on_the_results": {"notes": ["The bands touch, cross or nearly do, so any gap is under 0.05 eV.", "The band edges aren't followed once the gap has closed, so how far the bands overlap or have crossed is unknown.", "It is a half-metal in HSE06: the minority spin has a gap of 1.18 eV, with the Fermi level about 0.6 eV above the gap's lower edge.", "In r²SCAN+rVV10 it is a half-metal too.", "The remaining notes are on the crystal's structure and ground state.", "The crystal lies 254 meV per atom above another structure of this formula, a measured one (COD 1010578) in space group Fm-3m.", "r²SCAN puts europium's filled 4f states too high, which often closes a gap, and then makes its magnetic order unreliable. In that functional the crystal's electrons nearly fill whole bands, so the real one may well be a semiconductor.", "Spin–orbit coupling takes the ground state's density of states at the Fermi level from 0.23 to 0.52 per eV per atom. So large a change may come from a sharp peak, and is then unreliable.", "r²SCAN+rVV10 can choose the wrong magnetic order in a metal."]}, "run_times": {"this_property": ["HSE06 single point with band energies, 2 runs (2 atoms, 256 k-points, bands at 8 k-points, spin-polarised): 15 to 19 s each on 16 vCPUs (Intel Xeon).", "PBEsol+U single point, 2 runs (2 atoms, 54 k-points, spin-polarised): 6 to 7 s each on 4 vCPUs (Intel Xeon).", "PBEsol+U search for the lowest filling of the orbitals (2 atoms, 54 k-points, spin-polarised, light settings): 6 s on 4 vCPUs (Intel Xeon).", "Together these used 10 vCPU-minutes."]}}